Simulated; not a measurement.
{"property": "core-level binding energies and their shifts (XPS)", "surface": "α-cristobalite SiO₂(101) with 4.9 single silanols per nm²", "species": "What this step leaves on the surface.", "step": "First ligand exchange, on α-cristobalite SiO₂(101) with 4.9 single silanols per nm²: B(OEt)₃ binds at O–H and loses OEt as EtOH", "equation": "O–H* + B(OEt)₃ → O–B(OEt)₂* + EtOH", "notation": "A star marks what is bound to the surface. OEt is ethoxo.", "molecules": ["B(OEt)₃, triethoxyborane (TEB)", "EtOH, ethanol"], "structure_from": "r²SCAN+rVV10 in our DFT code relaxed it, after a search with a learned potential. In that functional the step's energy is -0.51 eV, where a negative one is downhill. That doesn't show that the step occurs, and the product may have lower forms.", "series": ["Core levels after a step on several surfaces: B(OEt)₃ binds at X–H and loses OEt as EtOH, changing the surface", "Core levels after a step on α-cristobalite SiO₂(101) with 4.9 single silanols per nm²: M(OEt)₃ binds at O–H and loses OEt as EtOH, changing the central atom M", "Core levels after a step on α-cristobalite SiO₂(101) with 4.9 single silanols per nm²: BL₃ binds at O–H and loses L as HL, changing the ligand L"], "slab": "The slab was cut from the bulk crystal, with two sheets of tetrahedra. Its lowest layers are held at the bulk's places, and their cut bonds are capped with H. Its top was annealed with the learned potential PET-MAD-S 1.6, and r²SCAN+rVV10 then chose among several forms. Here its cell has 66 O, 32 Si, 25 H, B and 4 C in all, on 1.63 nm², which makes 0.61 of the added species per nm².", "definition": "A binding energy is the energy that takes one electron out of that atom's core shell, with the other electrons relaxed and the nuclei held, as in the main line of an X-ray photoelectron spectrum (XPS). It counts from the clean face's vacuum level, with the substrate's own lines held where they are on the clean face, as spectra are aligned in practice. A measured spectrum counts from the sample's Fermi level, and so lies several eV lower, so it's the distances between the lines here, the substrate's included, that compare with one. A shift is this line less the other, so that a positive one is a higher binding energy. Its initial-state part is the change in the depth of the shell's Kohn–Sham level without a hole, and its final-state part is the rest, which is negative where the hole is better screened. Satellites, multiplets and vibrations are left out.", "method": "Plane-wave PAW DFT in VASP 6.6.1, in r²SCAN, HSE06 and PBEsol, all on that one structure, with a cutoff of 450 eV, real-space projectors, Gaussian smearing of 0.05 eV, the Γ point, and the Coulomb kernel cut off across the vacuum. The PAW files are O, Si_GW, H, B and C. Each energy is the difference of two self-consistent total energies, with and without the hole (ΔSCF). The hole is spherical and has no spin, and the rest of the core is frozen. The runs have no spin. The electron leaves the slab. Our own classical correction turns the thin slab, with a hole in every cell, into a thick solid with one hole. It treats the hole as a charge in a layered dielectric (after Komsa and Pasquarello, Phys. Rev. Lett. 110, 095505, 2013), whose permittivity is the slab's own answer to a field in r²SCAN. With a hole the bands' fillings are held, with few or no empty bands, so VASP's warnings of too few bands and of their order are expected. The energy is minimised until a step gains under 3 meV, or for at most 16 steps (twice, if those still gain over 30), in PBEsol from the ground state's orbitals, and then in each other functional from the last one's. That aims at the state which grows out of the ground state, though where the hole pulls an empty level down, electrons can drift into it. Charges are Bader's, from critic2, and count the hole's own. They're only a rough guide to a shift, since a hole makes its atom's basin swell, and the border between two atoms of one element moves easily. So a species' gain of Bader electrons overstates what the hole draws from the slab, most of all where its atom is bonded to the surface. A bond here is a distance within about 0.4 Å of the sum of two covalent radii.", "scale": "The calculation gives only differences, so each functional is made to match one measured line of each element, which no shift depends on: B 1s at 199.98 eV in BCl3 gas (as given by Beach, 1985); O 1s at 539.9 eV in H2O gas (as given by Ozaki et al., 2016); C 1s at 290.84 eV in CH4 gas (as given by Wang and Chong, 2025); Si 2p3/2 at 107.1 eV in SiH4 gas (our estimate from the 107.3 eV that Ozaki et al., 2016 give for Si 2p, which we take for the doublet's centre).", "known_errors": "Our lab check was on OH, water and small molecules on oxides, half of them on TiO₂. r²SCAN missed 14 measured shifts between two lines of one element in one sample by 0.30 eV on average, or 11% of their mean size (HSE06 by 0.31 eV and PBEsol by 0.29 eV), and by 1.1 at most, and had the right sign in 14 of the 14 of 0.2 eV or more. It missed 4 distances between lines of unlike elements by 0.34 eV on average, or 0.16% (HSE06 by 0.26 eV and PBEsol by 0.53 eV), and by 0.5 at most. That met our own marks. It had no case like this one, with such a species on this sort of substrate, so these values' errors may be larger. On the molecules by which we chose the PAW files, r²SCAN's shifts differed on average from those of all-electron PySCF, whose whole core relaxes, by 0.10 eV for B (3%; 5 molecules; 0.12 eV in the final-state part alone), 0.03 eV for O (2%; 8 molecules; 0.05 eV in the final-state part alone), 0.05 eV for C (1%; 10 molecules; 0.03 eV in the final-state part alone) and 0.18 eV for Si (7%; 6 molecules; 0.11 eV in the final-state part alone). In tests on a few insulators and semiconductors, a line moved by 0.03 eV on average and 0.16 at most with the holes twice as far apart, at the same coverage (21 holes, in PBEsol); by 0.03 eV on average and 0.10 at most with a thicker slab (9 holes, in PBEsol); by 0.01 eV on average and 0.08 at most with a finer k-mesh (15 holes, in PBEsol); by 0.03 eV on average and 0.13 at most with a cutoff of 600 eV and exact projectors (9 holes, in r²SCAN). Between our thin slabs of one compound, the distance of the substrate's own lines from each other varies by up to about 0.4 eV (0.7 in SrTiO₃). No shift of a surface species from a free molecule was checked against measurements, and such a one also has the error of the face's vacuum level. The lines are for this coverage, and include the field of the species in the other cells. In three PBEsol tests outside metals, a quarter of the coverage moved a line by 0.14 to 0.37 eV, or 14 to 27% of the species' change to the vacuum level. A line also depends on its structure: bonds 0.02 Å shorter moved one molecule's Hf 4f by 0.22 eV.", "substrate": {"about": "Its own lines are of a hole on one atom near the clean slab's middle, which is only 4 Å under its outermost atoms, moved by their initial-state shifts to the mean of that element's atoms there.", "binding_energy_eV": {"Si 2p3/2": {"r²SCAN": 108.64, "HSE06": 108.69, "PBEsol": 108.4}, "O 1s": {"r²SCAN": 537.97, "HSE06": 537.95, "PBEsol": 537.94}}, "electronic_permittivity_in_the_slab's_middle_in_r²SCAN": 2.2, "change_of_the_vacuum_level_from_the_clean_face's_in_r²SCAN_eV": -0.28}, "lines": [{"line": "B 1s", "atom": "B1", "which_is": "B in C4H10BO2, bonded to 2 O, and to O of the surface", "atoms_like_it_with_itself": 1, "bond_lengths_ang": {"O": [1.35, 1.37], "surface O": [1.37]}, "height_over_the_clean_face's_outermost_heavy_atom_ang": 0.9, "binding_energy_eV": {"r²SCAN": 198.28, "HSE06": 198.2, "PBEsol": 198.21}, "shifts": [{"from": "free B(OEt)3's B bonded to 3 O", "eV": {"r²SCAN": 0.67, "HSE06": 0.68, "PBEsol": 0.6}, "initial-state_part_in_r²SCAN_eV": 1.26, "final-state_part_in_r²SCAN_eV": -0.59}], "in_r²SCAN": {"bader_charge_without_and_with_the_hole_e": [2.37, 2.13], "species'_gain_of_bader_electrons_with_the_hole": 0.4, "correction_for_the_hole's_images_already_included_eV": 2.16}}, {"line": "O 1s", "atom": "O2", "which_is": "O in C4H10BO2, bonded to B and C", "atoms_like_it_with_itself": 2, "bond_lengths_ang": {"B": [1.35], "C": [1.44]}, "height_over_the_clean_face's_outermost_heavy_atom_ang": 1.8, "binding_energy_eV": {"r²SCAN": 538.03, "HSE06": 538.03, "PBEsol": 538.11}, "shifts": [{"from": "the substrate's own line", "eV": {"r²SCAN": 0.06, "HSE06": 0.08, "PBEsol": 0.16}, "initial-state_part_in_r²SCAN_eV": -0.1, "final-state_part_in_r²SCAN_eV": 0.16}, {"from": "free B(OEt)3's O bonded to B and C", "eV": {"r²SCAN": 0.1, "HSE06": 0.1, "PBEsol": 0.06}, "initial-state_part_in_r²SCAN_eV": 0.7, "final-state_part_in_r²SCAN_eV": -0.6}], "in_r²SCAN": {"bader_charge_without_and_with_the_hole_e": [-1.37, -0.77], "species'_gain_of_bader_electrons_with_the_hole": 0.11, "range_of_the_like_atoms'_initial-state_shifts_from_this_one_eV": [0.0, 0.29], "correction_for_the_hole's_images_already_included_eV": 2.21}}, {"line": "C 1s", "atom": "C3", "which_is": "C in C4H10BO2, bonded to 2 H, O and C", "atoms_like_it_with_itself": 2, "bond_lengths_ang": {"H": [1.09, 1.09], "O": [1.44], "C": [1.51]}, "height_over_the_clean_face's_outermost_heavy_atom_ang": 1.5, "binding_energy_eV": {"r²SCAN": 291.92, "HSE06": 291.97, "PBEsol": 291.87}, "shifts": [{"from": "free B(OEt)3's C bonded to 2 H, O and C", "eV": {"r²SCAN": -0.09, "HSE06": -0.08, "PBEsol": -0.13}, "initial-state_part_in_r²SCAN_eV": 0.54, "final-state_part_in_r²SCAN_eV": -0.63}], "in_r²SCAN": {"bader_charge_without_and_with_the_hole_e": [0.51, -0.55], "species'_gain_of_bader_electrons_with_the_hole": 0.07, "correction_for_the_hole's_images_already_included_eV": 2.21}}, {"line": "C 1s", "atom": "C4", "which_is": "C in C4H10BO2, bonded to 3 H and C", "atoms_like_it_with_itself": 2, "bond_lengths_ang": {"H": [1.09, 1.09, 1.09], "C": [1.51]}, "height_over_the_clean_face's_outermost_heavy_atom_ang": 1.7, "binding_energy_eV": {"r²SCAN": 290.31, "HSE06": 290.32, "PBEsol": 290.28}, "shifts": [{"from": "free B(OEt)3's C bonded to 3 H and C", "eV": {"r²SCAN": -0.2, "HSE06": -0.2, "PBEsol": -0.24}, "initial-state_part_in_r²SCAN_eV": 0.42, "final-state_part_in_r²SCAN_eV": -0.62}], "in_r²SCAN": {"bader_charge_without_and_with_the_hole_e": [-0.01, -1.1], "species'_gain_of_bader_electrons_with_the_hole": 0.05, "correction_for_the_hole's_images_already_included_eV": 2.23}}, {"line": "O 1s", "atom": "O5", "which_is": "surface O bonded to Si, and to B of the species", "atoms_like_it_with_itself": 1, "bond_lengths_ang": {"Si": [1.6], "species B": [1.37]}, "height_over_the_clean_face's_outermost_heavy_atom_ang": -0.3, "binding_energy_eV": {"r²SCAN": 538.04, "HSE06": 538.01, "PBEsol": 538.03}, "shifts": [{"from": "the substrate's own line", "eV": {"r²SCAN": 0.07, "HSE06": 0.06, "PBEsol": 0.09}, "initial-state_part_in_r²SCAN_eV": -0.03, "final-state_part_in_r²SCAN_eV": 0.1}], "in_r²SCAN": {"bader_charge_without_and_with_the_hole_e": [-1.62, -0.91], "correction_for_the_hole's_images_already_included_eV": 2.06}}], "agreement_of_the_functionals": {"shifts_whose_sign_they_agree_on": 2, "shifts_whose_sign_they_disagree_on": 0, "other_shifts_within_0.1_eV_of_zero_in_one_or_more": 4, "their_mean_span": "0.06 eV, or 29% of the shifts' mean size"}, "clean_face's_top_atoms'_binding_energies_in_r²SCAN_eV": ["O bonded to H and Si, 0.3 Å deep: 538.52", "O bonded to 2 Si, 1.3 Å deep: 538.13", "O bonded to 2 Si, 1.9 Å deep: 538.04", "O bonded to 2 Si, 2.9 Å deep: 537.98"], "structure": {"about": "In Å, with z along the outward normal. The atoms with lines are numbered, and the rest of the species and the slab's nearest atoms follow.", "cell_ang": [[12.857, 0.0, 0.0], [-2.052, 12.692, 0.0], [0.0, 0.0, 22.0]], "atoms": ["B1 0.00 0.00 0.00", "O2 0.35 -0.95 0.90", "C3 0.14 -2.35 0.65", "C4 -1.31 -2.75 0.82", "O5 -0.67 -0.25 -1.16", "H -1.94 -2.26 0.07", "H -1.40 -3.83 0.68", "H -1.67 -2.49 1.81", "H 0.52 -2.60 -0.34", "H 0.77 -2.86 1.38", "C 1.84 2.97 1.01", "C 1.12 1.69 1.37", "O 0.26 1.32 0.28", "H 2.45 2.82 0.11", "H 2.50 3.27 1.82", "H 1.14 3.78 0.82", "H 0.50 1.82 2.26", "H 1.82 0.88 1.55", "Si -0.79 -0.86 -2.65", "H -0.56 2.59 -0.45", "O 0.07 -2.22 -2.77", "O -0.23 0.23 -3.71", "O -2.31 -1.27 -2.97", "O -1.09 3.33 -0.83", "O 2.87 0.04 -0.84", "O 3.20 -3.29 -1.20", "O -1.09 -4.58 -2.20", "H 3.00 -0.91 -0.80", "O 1.77 1.63 -2.62", "Si -0.04 -3.79 -3.15", "O 4.35 1.80 -2.19", "O -2.68 -6.31 -0.86", "Si 3.09 0.78 -2.27", "O 1.44 -4.38 -2.88", "O 0.60 4.99 -2.17", "Si 0.58 1.63 -3.72", "O -3.63 0.93 -2.76", "Si -0.68 3.99 -2.25", "Si -2.35 -5.58 -2.29"]}, "run_times": ["the ground state of a slab in VASP, in PBEsol and then r²SCAN and then HSE06, with its answer to a field (128 atoms): 1,357 s on 16 vCPUs (AMD EPYC).", "a core hole of a slab in VASP, in PBEsol and then r²SCAN and then HSE06, 5 runs (128 atoms): 599 to 797 s each on 16 vCPUs (AMD EPYC, Intel Xeon)."]}